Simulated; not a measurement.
{"series": "dissociative adsorption, as the site changes (reaction: SiH₂Cl₂(g) → SiHCl₂* + H*; crystal: Ge; face: (001)-2×1; cover of the other sites: none; site's atoms: Ge and Sn)", "what_changes": "the site", "about": "These values are gathered from the members' own records, and the series may have further members that aren't given here. A pair of members is compared in the methods that have both. The methods disagree on it if two put it in opposite orders, each by more than any stated margin, and it's otherwise too close to tell if one is within that margin. Signs are counted likewise. A percentage is null where the mean size is within the margin. Agreement between methods doesn't show that they're right.", "quantities": [{"quantity": "the adsorption energy, in eV", "methods_and_checks": ["Plane-wave PAW DFT on slabs in the DFT code, with no zero-point terms. A learned potential proposed the structures, r²SCAN+rVV10 converged them, and any other method is a single point on those. This sort of step missed our check against measurements. Against 3 measured activation energies of hydrides' and HCl's sticking on Si(001) and Ge(001), with zero-point terms added and the lowest of our mechanisms for each, r²SCAN+rVV10 was off by 0.33 eV on average (98% of their mean size), and too low in each. On the same structures the error was 0.26 eV (77%) in HSE06-D3(BJ), 0.21 eV (62%) in rev-vdW-DF2, 0.19 eV (57%) in RPBE. An apparent activation energy of sticking is only a rough measure of the saddle's energy from the gas. RPBE has no dispersion term, so can put a state that dispersion binds, as it does a large adsorbed molecule, far too high. The methods' agreement is therefore also counted without it."], "members": [{"member": "at neighbouring atoms of two dimers in one row (bare Ge and bare Sn)", "r²SCAN+rVV10": -0.38, "HSE06-D3(BJ)": -0.56, "rev-vdW-DF2": -0.33, "RPBE": 0.33}, {"member": "at the two atoms of one dimer (bare Ge and bare Sn)", "note": "Its own record lists a doubt. Its reaction energy is for the product in which SiHCl₂ goes to the Sn atom and H to the Ge atom, and its other values are for a path on which SiHCl₂ goes to the Ge atom and H to the Sn atom.", "r²SCAN+rVV10": -0.39, "HSE06-D3(BJ)": -0.56, "rev-vdW-DF2": -0.32, "RPBE": 0.33}], "agreement": {"margin": 0.03, "all methods but RPBE": {"on_each_member's_sign": {"agree": 2, "disagree": 0}, "on_each_pair's_order": {"agree": 0, "disagree": 0, "too_close_to_tell": 1}}, "all methods": {"on_each_member's_sign": {"agree": 0, "disagree": 2}, "on_each_pair's_order": {"agree": 0, "disagree": 0, "too_close_to_tell": 1}}, "HSE06-D3(BJ) against r²SCAN+rVV10": {"on_each_member's_sign": {"agree": 2, "disagree": 0}, "on_each_pair's_order": {"agree": 0, "disagree": 0, "too_close_to_tell": 1}, "mean_difference": -0.175, "mean_absolute_difference_as_percent_of_the_mean_size": 45.5, "mean_absolute_difference_in_changes_between_members_as_percent_of_their_mean_size": null}, "rev-vdW-DF2 against r²SCAN+rVV10": {"on_each_member's_sign": {"agree": 2, "disagree": 0}, "on_each_pair's_order": {"agree": 0, "disagree": 0, "too_close_to_tell": 1}, "mean_difference": 0.06, "mean_absolute_difference_as_percent_of_the_mean_size": 15.6, "mean_absolute_difference_in_changes_between_members_as_percent_of_their_mean_size": null}, "RPBE against r²SCAN+rVV10": {"on_each_member's_sign": {"agree": 0, "disagree": 2}, "on_each_pair's_order": {"agree": 0, "disagree": 0, "too_close_to_tell": 1}, "mean_difference": 0.715, "mean_absolute_difference_as_percent_of_the_mean_size": 185.7, "mean_absolute_difference_in_changes_between_members_as_percent_of_their_mean_size": null}}}, {"quantity": "the reaction energy, in eV", "methods_and_checks": ["Plane-wave PAW DFT on slabs in the DFT code, with no zero-point terms. A learned potential proposed the structures, r²SCAN+rVV10 converged them, and any other method is a single point on those. This sort of step missed our check against measurements. Against 3 measured activation energies of hydrides' and HCl's sticking on Si(001) and Ge(001), with zero-point terms added and the lowest of our mechanisms for each, r²SCAN+rVV10 was off by 0.33 eV on average (98% of their mean size), and too low in each. On the same structures the error was 0.26 eV (77%) in HSE06-D3(BJ), 0.21 eV (62%) in rev-vdW-DF2, 0.19 eV (57%) in RPBE. An apparent activation energy of sticking is only a rough measure of the saddle's energy from the gas. RPBE has no dispersion term, so can put a state that dispersion binds, as it does a large adsorbed molecule, far too high. The methods' agreement is therefore also counted without it."], "members": [{"member": "at neighbouring atoms of two dimers in one row (bare Ge and bare Sn)", "r²SCAN+rVV10": -1.13, "HSE06-D3(BJ)": -1.26, "rev-vdW-DF2": -0.85, "RPBE": -0.17}, {"member": "at the two atoms of one dimer (bare Ge and bare Sn)", "note": "Its own record lists a doubt. Its reaction energy is for the product in which SiHCl₂ goes to the Sn atom and H to the Ge atom, and its other values are for a path on which SiHCl₂ goes to the Ge atom and H to the Sn atom.", "r²SCAN+rVV10": -1.38, "HSE06-D3(BJ)": -1.53, "rev-vdW-DF2": -1.03, "RPBE": -0.44}], "agreement": {"margin": 0.03, "all methods but RPBE": {"on_each_member's_sign": {"agree": 2, "disagree": 0}, "on_each_pair's_order": {"agree": 1, "disagree": 0}}, "all methods": {"on_each_member's_sign": {"agree": 2, "disagree": 0}, "on_each_pair's_order": {"agree": 1, "disagree": 0}}, "HSE06-D3(BJ) against r²SCAN+rVV10": {"on_each_member's_sign": {"agree": 2, "disagree": 0}, "on_each_pair's_order": {"agree": 1, "disagree": 0}, "mean_difference": -0.14, "mean_absolute_difference_as_percent_of_the_mean_size": 11.2, "mean_absolute_difference_in_changes_between_members_as_percent_of_their_mean_size": 8.0}, "rev-vdW-DF2 against r²SCAN+rVV10": {"on_each_member's_sign": {"agree": 2, "disagree": 0}, "on_each_pair's_order": {"agree": 1, "disagree": 0}, "mean_difference": 0.315, "mean_absolute_difference_as_percent_of_the_mean_size": 25.1, "mean_absolute_difference_in_changes_between_members_as_percent_of_their_mean_size": 28.0}, "RPBE against r²SCAN+rVV10": {"on_each_member's_sign": {"agree": 2, "disagree": 0}, "on_each_pair's_order": {"agree": 1, "disagree": 0}, "mean_difference": 0.95, "mean_absolute_difference_as_percent_of_the_mean_size": 75.7, "mean_absolute_difference_in_changes_between_members_as_percent_of_their_mean_size": 8.0}}}]}